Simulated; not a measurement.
{"formula": "BaPd3P2", "space_group": "C2/m", "property": "plasma frequency and Fermi velocity", "method": {"name": "r²SCAN", "program": "The DFT code and BoltzTraP2 26.3.1", "known_error": "In our tests on 28 metals, its plasma frequencies missed the measured ones by 13% in the median and were mostly too high, most of all in the magnets Fe and FeSn, at 1.7 and 2.6 times the measured."}, "notes": ["BoltzTraP2 interpolated the bands from 700 irreducible k-points. The sums over the Fermi surface are at 300 K, without spin–orbit coupling. The plasma frequency is Drude's, unscreened. All electrons are taken to have one mean free path λ, which isn't calculated. Correlations that make electrons heavier are left out."], "values": {"plasma_frequency_eV": 3.24, "rms_fermi_velocity_1e5_m_per_s": 3.89, "resistivity_times_mean_free_path_1e-16_ohm_m2": 20.2, "lowest_plasma_frequency_eV": 2.06, "highest_plasma_frequency_eV": 4.28, "resistivity_times_mean_free_path_along_best_axis_1e-16_ohm_m2": 12.5, "resistivity_times_mean_free_path_along_worst_axis_1e-16_ohm_m2": 43.5}, "structure": {"cell": {"a": 14.989, "b": 4.144, "c": 8.305, "beta": 114.35}, "sites": [["Ba", "4i", 0.1382, 0, 0.0544], ["Pd", "4i", 0.0603, 0, 0.399], ["Pd", "4i", 0.3077, 0, 0.5822], ["Pd", "4i", 0.3987, 0, 0.338], ["P", "4i", 0.1879, 0, 0.6953], ["P", "4i", 0.4745, 0, 0.7605]], "relaxed_in": "r²SCAN", "starting_structure": "a calculated one from the Alexandria database"}, "ground_state": {"method": "r²SCAN", "program": "dft", "energy_above_hull_meV_per_atom": 45, "magnetic_order": "none"}, "notes_on_the_results": {"notes": ["The plasma frequency is 4.28 eV along b, 3.00 at 6° from a and 2.06 at 6° from the normal to the ab plane, with a root mean square of 3.24. On their own k-mesh, these sums have 0.52 states per eV and atom at the Fermi level.", "The resistivity times λ is 12.5 × 10⁻¹⁶ Ω m² along b, 21.9 along a and 43.5 normal to the ab plane, with a harmonic mean of 20.2."]}, "run_times": {"this_property": ["r²SCAN single point with band energies, 5 runs (12 atoms, 200 k-points): from 14 s (bands at 320 k-points) to 24 s (bands at 700 k-points) on 16 vCPUs, summing to 85 s.", "BoltzTraP2, band interpolation and Boltzmann transport, 3 runs (12 atoms, 8 bands): from 3 s (112 irreducible k-points) to 6 s (700 irreducible k-points) on 4 vCPUs (AMD EPYC), summing to 14 s.", "Together these used 24 vCPU-minutes."]}}